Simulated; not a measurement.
{"formula": "Mg6Zn5Sn", "space_group": "Immm", "property": "orbital make-up of the electronic states", "method": {"name": "r²SCAN, with Löwdin's projections of the states", "program": "our DFT code", "known_error": "In our tests on 61 crystals, our DFT code and VASP agreed within 0.05 eV on a centre and 1 point on a share nine times in ten, but another choice of orbitals often changes a share by 10 to 60% of itself, and typically moves a centre by 0.1 eV, or by 0.3 for an early metal's d and 0.7 for a metal's p."}, "notes": ["Our DFT code projects the states on free atoms' orbitals, made orthogonal by Löwdin's method, and our own script averages over energy, so counts and shares are approximate.", "A shell's centre is the mean energy of the middle 80% of its filled states, over all its element's atoms, and its marks are the means around their 10% and 90% points. Its count includes its share of the bonds, so a formally empty shell has one too.", "In our tests against measurement (in arXiv:1505.05245 and arXiv:2007.11150), r²SCAN put the d states of Zn and Cd 1.6 to 3.2 eV too high.", "Energies are from the Fermi level, and states are counted down to −17 eV. A shell may have gaps between its marks, so its centre is a mean and needn't be a level. Weight in a distant band can pull a mark far out, and the centre too.", "Densities of states are of both spins, and are converged to about 5%, except beside narrow peaks and in dips. Those at the Fermi level are averaged over about 0.1 eV, so beside a steep edge they take in its tail.", "These states are calculated without spin–orbit coupling, which would split Sn 5p."], "caution": "Some of these results are doubtful; see the notes after them.", "structure": {"cell": {"a": 4.215, "b": 8.164, "c": 12.838}, "sites": [["Mg", "4g", 0, 0.2275, 0], ["Mg", "8l", 0, 0.2608, 0.3313], ["Zn", "2b", 0, 0.5, 0.5], ["Zn", "4i", 0, 0, 0.1733], ["Zn", "4j", 0.5, 0, 0.3307], ["Sn", "2c", 0.5, 0.5, 0]], "relaxed_in": "r²SCAN", "starting_structure": "a calculated one from the Alexandria database"}, "values": {"filled_shells": {"Zn 3d": {"electrons_per_atom": 10.0, "centre_eV": -7.59, "lower_mark_eV": -7.8, "upper_mark_eV": -7.4}, "Sn 5s": {"electrons_per_atom": 1.8, "centre_eV": -7.62, "lower_mark_eV": -9.6, "upper_mark_eV": -3.0}, "Sn 5p": {"electrons_per_atom": 4.1, "centre_eV": -3.12, "lower_mark_eV": -6.2, "upper_mark_eV": -0.8}}, "states_at_the_fermi_level_per_eV_per_atom": 0.32, "mean_states_per_eV_per_atom_in_ranges_from_the_fermi_level": {"−1.5 to 0 eV": 0.33, "−0.3 to 0 eV": 0.32, "0 to 0.3 eV": 0.33, "0 to 1.5 eV": 0.33}, "shares_at_the_fermi_level_percent": {"Sn 5p": 10, "Sn 5s": 1, "Zn 3d": 1, "the rest": 88}, "states_at_the_fermi_level_per_eV_per_atom_of_its_element": {"Zn 3d": 0.005, "Sn 5s": 0.034, "Sn 5p": 0.39}}, "ground_state": {"method": "r²SCAN", "program": "our DFT code", "energy_above_hull_meV_per_atom": 118, "magnetic_order": "none"}, "notes_on_the_results": {"notes": ["Within 1.5 eV of the Fermi level the density of states, per eV and atom and averaged over about 0.1 eV, is highest (0.35) at −1.10 eV. Within 1.5 eV of the Fermi level it is lowest (0.30) at −0.60 eV.", "The rest of the states lies in shells that aren't named, such as most elements' outer s, or in no orbital, as between the atoms. At the Fermi level it is so large that the named shells are a poor description. Most metals' empty p shells aren't projected on, so their neighbours' counts and shares take in part of that weight."]}, "run_times": {"this_property": ["Our DFT code, r²SCAN single point with density of states (12 atoms, 10×10×10 k-mesh, 18×18×18 k-mesh for the density of states): 97 s on 16 vCPUs (AMD EPYC)."]}}